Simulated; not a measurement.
{"formula": "Sr2TiRh4As3", "space_group": "P-4m2", "property": "Bader charges", "method": {"name": "r²SCAN, with Bader's analysis of the density", "program": "our DFT code", "known_error": "In our tests on over 100 crystals, our DFT code's and VASP's mean charges of an element differed by 0.01 e in the median, and by about 0.3 e at most, in perchlorates, where our DFT code's match a calculation with all the electrons."}, "notes": ["Sites are numbered by element in the order of the structure's list, and are given only where an element's atoms differ by 0.05 e or more.", "A Bader charge is not an oxidation state: in a salt it's usually smaller, and in an alloy it also counts how the atoms share the space.", "Our own script averages the atoms' charges, and gives any maximum of the density on a bond between two like atoms of a non-metal or metalloid to those atoms.", "Electrons between the atoms, as in an electride, count as an atom's unless the density has a maximum there."], "values": {"mean_charges_e": {"Sr": 1.36, "Ti": 1.32, "Rh": -0.66, "As": -0.46}, "charges_of_unlike_sites_e": {"Rh1": -0.31, "Rh2": -0.32, "Rh3": -1.01, "As1": -0.59, "As2": -0.4}, "mean_basin_volumes_Å3": {"Sr": 17.1, "Ti": 11.6, "Rh": 20.3, "As": 19.6}}, "structure": {"cell": {"a": 4.147, "c": 10.791}, "sites": [["Sr", "2g", 0, 0.5, 0.2555], ["Ti", "1a", 0, 0, 0], ["Rh", "1c", 0.5, 0.5, 0.5], ["Rh", "1d", 0, 0, 0.5], ["Rh", "2g", 0, 0.5, 0.8656], ["As", "1b", 0.5, 0.5, 0], ["As", "2g", 0, 0.5, 0.6317]], "relaxed_in": "r²SCAN", "starting_structure": "a calculated one from the Alexandria database"}, "ground_state": {"method": "r²SCAN", "program": "our DFT code", "energy_above_hull_meV_per_atom": 85, "magnetic_order": "none"}, "run_times": {"this_property": ["Our DFT code, r²SCAN single point with Bader charges (10 atoms, 486 k-points): 56 s on 4 vCPUs (Intel Xeon)."]}}